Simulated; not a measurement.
{"formula": "Cd7ZnTe8", "space_group": "F-43m", "property": "point defect", "of": {"defect": "Sm on Cd's site", "site": ["Cd", "24g", 0.0015, 0.25, 0.25]}, "method": {"name": "r²SCAN+rVV10 supercell at one k-point, searched from several starting structures in PBEsol, corrected for its size, and set against HSE06's band edges, with the 4f electrons of Sm held in the core, as many as Sm³⁺ has", "program": "VASP 6.6.1, with our DFT code for the band edges and the permittivity, and pydefect 0.10.1 for the correction", "known_error": "This sort of defect wasn't checked systematically, but donors' levels deeper than 0.1 eV were 0.4 eV from measured ones on average, and anion vacancies' 0.6 eV; any level at which the 4f shell of Sm gains or loses an electron is missing, and so is any charge that needs one; formation energies were 0.5 eV off for Schottky and Frenkel pairs, nearly all in halides, and a like calculation of neutral oxygen vacancies was 0.8 eV off."}, "notes": ["The remaining notes are on the crystal's structure and ground state.", "Without spin–orbit coupling, a narrow gap in r²SCAN+rVV10 of a compound of Sb, Te, Hg or Tl can be too wide as well as too narrow.", "With spin–orbit coupling a gap in r²SCAN+rVV10 is usually too narrow, so it needn't be nearer the real one than the gap without."], "caution": "Some of these results are doubtful; see the notes after them.", "structure": {"cell": {"a": 12.924}, "sites": [["Cd", "4a", 0, 0, 0], ["Cd", "24g", 0.0015, 0.25, 0.25], ["Zn", "4b", 0.5, 0.5, 0.5], ["Te", "16e", 0.3804, 0.3804, 0.3804], ["Te", "16e", 0.8749, 0.8749, 0.8749]], "relaxed_in": "r²SCAN+rVV10", "starting_structure": "an ordered model of a disordered alloy, made by putting other elements into a structure from the Materials Project or the Crystallography Open Database and relaxing it with the learned potential PET-OMat"}, "values": {"host_band_gap_eV": 1.61, "stable_charges": [1, 0], "further_charges_may_be_stable": true, "transition_levels": [{"charges": "+1/0", "above_valence_band_eV": 1.59, "below_conduction_band_eV": 0.01, "kind": "shallow donor"}], "formation_energy_with_fermi_level_at_valence_band_top_eV": {"+1": 0.26, "0": 1.85, "-1": 3.95}, "formation_energy_with_fermi_level_in_mid_gap_eV": 1.06, "growth_for_these_energies": {"favours_the_defect": "most", "chemical_potentials_from_elements_at_0_K_eV": {"Sm": -2.75, "Cd": 0.0}, "in_equilibrium_with": ["the phases into which the crystal would decompose, in its place", "elemental Cd", "solid ZnTe from the Materials Project", "solid Sm₂Te₃ from the Materials Project"]}}, "ground_state": {"method": "r²SCAN+rVV10", "program": "our DFT code", "energy_above_hull_meV_per_atom": 7, "magnetic_order": "none"}, "notes_on_the_results": {"notes": ["Charges from +1 to −1 were calculated, in a supercell of 64 atoms whose images lie 12.9 Å apart. There, at one mean-value k-point, away from Γ, VASP relaxed ten defect structures with PBEsol, and then, with r²SCAN+rVV10, the best at each charge that the defect held. A relaxation stops, often at its first step in the second functional, once it is predicted to gain under 4 meV more in the first or 8 meV in the second, and that gain is counted. One that runs out of steps may have up to 50 meV left. The size correction (after Kumagai and Oba) uses a static permittivity of 10.5. Of two sites it is on the one that is lowest at a charge of +1, by 0.01 eV in PBEsol. Its other charges were started only there, and on another site its levels may differ.", "Aligned by the mean electrostatic potential, HSE06's valence-band top lies 0.22 eV below r²SCAN+rVV10's, and its conduction-band bottom 0.20 eV above r²SCAN+rVV10's, whose gap is 1.18 eV with the supercell's settings. These values leave out spin–orbit coupling, which narrows the ground state's gap by 0.26 eV. Unless it is said below, a deep level stays put while those edges move, so its depth changes by that edge's shift.", "The level (+1/0) is shallow: no deeper state of its electron was found by a search that began in PBEsol, and a hydrogen-like model with a calculated band mass of 0.11 free-electron masses binds it by roughly 0.014 eV. No negative state was found to be stable in the gap (though the crossing (+1/−1) lies only 0.24 eV inside the conduction band).", "At a charge of +1, it has 4 Te at 2.96 to 3.00 Å, where Cd had 4 Te at 2.82 Å.", "At a charge of −1 it or the atoms near it can rearrange, but the best such structure that was found misses being stable by 0.50 eV where it comes nearest: it has 4 Te at 3.00 to 3.11 Å and 2 Cd at 3.25 to 3.42 Å, where Cd had 4 Te at 2.82 Å, and lies 0.3 Å off the site, and one Cd atom has moved 1.2 Å towards the defect's site.", "These energies put the crystal 7 meV per atom above its competing phases of other formulas, which is within the functional's error, so it is taken as level with them, which narrows the chemical potentials' range or fixes them.", "The 4f electrons of Sm are held in the core, so any band edge, level or trapping that they would bring is left out. At a charge of −1 each of the search's usual starting structures that settled in PBEsol left the extra electrons in its conduction band, which lies too low, or just below it, in an orbital that reaches far from the defect. In the perfect supercell, the best of nine other k-points puts the lowest empty level 0.65 eV higher than the usual one does. So four distorted starting structures were relaxed again at that k-point, whose total energies can't be set against the usual one's. The lowest structure that kept those electrons localised was relaxed in r²SCAN+rVV10 at the usual k-point, and kept them there too. Their orbital's largest share, 16%, is on one Cd. In that structure two Cd have closed up from 4.54 to 2.79 Å apart, and have 16% and 11% of the orbital.", "A DX centre isn't ruled out, since the search tried only a few distorted starting structures at a charge of −1. Only the nearest neighbours are listed, so longer bonds may be left out.", "The remaining notes are on the crystal's structure and ground state.", "The ground state's band edges weren't searched for again with spin–orbit coupling, so its gap with that may be too wide."]}, "run_times": {"this_property": ["Our DFT code, r²SCAN single point, 2 runs (16 atoms): 9 s (16 k-points) and 15 s (4×4×4 k-mesh) on 4 vCPUs (AMD EPYC).", "Our DFT code, r²SCAN single point with band energies, 3 runs (16 atoms): from 8 s (16 k-points, bands at 2 k-points) to 26 s (16 k-points, bands at 22 k-points) on 4 vCPUs (AMD EPYC), summing to 53 s.", "Our DFT code, HSE06 single point (16 atoms, 3×3×3 k-mesh): 67 s on 16 vCPUs (AMD EPYC).", "Our DFT code, r²SCAN DFPT Γ-point phonons, permittivity and Born charges with their ground state (16 atoms, 4×4×4 k-mesh, 4×4×4 k-mesh for the density and further k-points of its own for the field's response): 3.0 min on 16 vCPUs (AMD EPYC).", "pydefect, finite-size charge corrections, 10 runs: 2 to 4 s each on 4 vCPUs, summing to 24 s.", "Its runs, timed or not, include those on the perfect crystal, and any on an element, but not those behind its hull of competing phases."]}}